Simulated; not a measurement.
{"material": "amorphous SiO₂/largely crystalline HfO₂ with an oxide layer of 75% Ba and 25% Yb", "family": "dipole layers between amorphous silica and largely crystalline hafnia", "design": {"dopant": "Yb", "codopant": "Ba", "share": 75}, "added_cations_1e14_per_cm2": {"Ba": 5.44, "Yb": 1.81}, "method": "Learned potentials made this structure. NEP89 quenched the two films, and PET-MAD relaxed them, and then, with every mass set to 25 u, melted the middle of the stack at 5000 K, held it at 3200 K for 4.5 ps, cooled it to 1400 K in 9 ps and then to 100 K, and relaxed it. r²SCAN in VASP at 420 eV (PAW, Γ point, dipole correction) then relaxed it for up to 12 steps, towards 0.12 eV/Å. Atoms tagged 0 stayed where the potentials put them, and those tagged 2 moved as one body. A threshold shift is the vacuum step of a blank, which is the same stack with a layer of HfO₂, less this stack's. The learned potential is poor for open 4f shells, so it melted Lu in place of Yb, and only the DFT relaxation tells the two apart. There Yb is trivalent, with its 4f electrons held in the core, so their levels are left out of the gap. Our DFT code has no PAW file of Eu, Gd or Yb with 4f in the core, so VASP calculated these cells. The undoped ones are our DFT code's.", "check_against_measurements": "This method missed its check: for six elements, differences between mean shifts were 0.32 V off, where 0.25 was allowed and predicting no change gives 0.44. That supports a large change's direction, and not its size. The other quantities are unchecked. No measured shift was compared for Ba. No measured shift was compared for Yb.", "limits": "There is no silicon channel, gate metal or fixed charge, and the layer was put at the interface by hand. The potentials have no explicit long-range electrostatics. PET-MAD's energies favour large dipoles more than r²SCAN's do, so it probably exaggerates differences between layers. The slab's free faces can set its gap. The melt's height is fixed by an assumed volume for each oxide, which the added thickness mostly repeats.", "note": "This is one small glass. Its step scatters from glass to glass by 0.6 to 1.2 V, depending on the layer, so only the mean of many is a prediction. A state's shares are of its weight inside VASP's PAW spheres, and another division would give other shares.", "zero_of_the_shifts": "The blank only adds HfO₂ to HfO₂, which should shift nothing, yet its vacuum step lies 0.26 ± 0.05 V from that of the stack with no layer, for an unknown cause. So the zero of these shifts is unsure by about that much, and those from the blank were mostly more negative than the measured ones.", "threshold_shift_of_all_cells_V": {"mean": -1.179, "standard_error": 0.086, "cells": 127, "mean_from_the_stack_with_no_layer": -0.911}, "r2SCAN": {"vacuum_step_hafnia_less_silica_eV": -0.392, "slab_gap_eV": 3.687, "highest_filled_state_shares": {"Si": 0.0, "O": 0.9, "Hf": 0.1, "Yb": 0.0, "Ba": 0.0}, "lowest_empty_state_shares": {"Si": 0.0, "O": 0.18, "Hf": 0.73, "Yb": 0.0, "Ba": 0.09}, "threshold_shift_V": -1.63, "largest_force_left_eV_per_angstrom": 0.062, "dopants": {"Ba": {"effective_coordination_number": 5.32, "oxygen_bond_angstrom": 2.687, "share_of_its_oxygens_on_Si": 0.44, "share_of_its_oxygens_on_Hf": 0.69}, "Yb": {"effective_coordination_number": 5.25, "oxygen_bond_angstrom": 2.21, "share_of_its_oxygens_on_Si": 0.58, "share_of_its_oxygens_on_Hf": 0.42}}, "Si_O_Si_bridges": 41, "oxygens_on_one_Si": 14, "O_O_bonds": 0}, "structure_from_the_learned_potentials": {"cell_angstrom": [10.5, 10.5, 30.0], "elements": "Si O Si O Si O Si Si O O O Si O Si O O O Si O O O O Si O Si O O O O Si O O O O O O Si Si Si Si Si O O O O O Si O O O O O O O O O Si O O O Si Si O O O Si O Si O O Si Si O O Hf Hf O O Hf O Hf O O O O Hf Hf O Hf O Hf O O Hf O O O O O Hf O Hf O O O O Hf O O O O Hf O O Hf O O Hf Hf O O Hf O Hf Hf O Hf O O O Hf O O O Hf O O O O O O Hf Hf O Yb O Ba Ba Ba O O Ba O Yb Ba O O O O Ba O", "tags": "01010000111111011111110110011001001011101000011110000010000101001101001012122112212112211222111221112121111122121111221112221212122122122212122211111111111111111", "positions_angstrom": [[3.743, 9.258, 7.485], [3.849, 6.249, 12.99], [0.996, 9.025, 6.644], [1.59, 5.345, 12.081], [5.669, 6.847, 7.651], [3.729, 0.395, 7.699], [1.188, 6.043, 6.324], [9.689, 3.949, 6.093], [4.207, 2.643, 11.505], [1.69, 6.115, 14.522], [5.716, 4.964, 17.384], [8.631, 0.367, 9.203], [1.68, 6.918, 10.063], [1.795, 5.336, 10.491], [6.398, 7.084, 9.076], [6.409, 6.489, 13.087], [0.835, 9.712, 17.571], [7.887, 7.14, 12.812], [0.393, 4.6, 10.057], [10.193, 2.224, 12.678], [8.141, 3.74, 18.578], [0.297, 4.089, 15.621], [3.985, 4.706, 6.446], [8.959, 5.916, 13.13], [2.556, 5.383, 13.348], [5.349, 4.508, 5.52], [6.988, 3.467, 7.354], [8.908, 0.956, 10.653], [9.939, 10.017, 12.468], [10.188, 5.199, 8.759], [9.614, 4.097, 7.72], [5.609, 3.607, 13.663], [8.946, 6.193, 9.043], [3.477, 3.138, 6.684], [8.38, 9.148, 9.168], [4.702, 2.614, 8.766], [5.036, 7.009, 13.826], [9.257, 1.008, 12.218], [4.501, 3.6, 10.119], [4.295, 1.884, 7.381], [4.385, 5.66, 16.75], [2.595, 9.152, 6.336], [4.532, 5.652, 7.696], [8.241, 4.316, 5.388], [0.747, 9.041, 8.254], [5.82, 4.399, 10.363], [1.328, 7.742, 14.761], [7.979, 7.469, 11.194], [7.852, 1.008, 13.023], [8.18, 1.117, 6.349], [0.695, 7.567, 5.977], [9.844, 1.242, 8.359], [0.072, 10.287, 6.156], [0.232, 5.026, 5.507], [1.47, 9.356, 10.786], [2.716, 5.594, 5.921], [6.854, 4.629, 6.202], [5.634, 1.477, 6.569], [7.288, 1.22, 8.76], [1.802, 1.878, 16.33], [9.772, 1.103, 6.707], [4.276, 2.932, 13.19], [5.046, 8.304, 7.149], [3.22, 8.6, 8.878], [3.093, 4.51, 9.999], [7.953, 7.494, 9.569], [6.85, 6.189, 6.712], [1.707, 8.424, 9.476], [0.929, 5.877, 7.935], [10.278, 2.436, 5.909], [0.998, 9.613, 12.344], [7.044, 1.832, 7.264], [7.061, 1.418, 19.909], [3.116, 3.026, 22.6], [7.248, 0.67, 17.855], [1.868, 6.518, 24.186], [5.971, 4.773, 24.61], [8.076, 8.332, 13.835], [3.009, 10.123, 20.384], [0.721, 4.769, 24.612], [1.868, 3.021, 24.186], [3.902, 1.514, 13.853], [8.366, 3.02, 22.6], [4.659, 0.91, 20.947], [6.979, 4.796, 20.721], [9.78, 8.269, 23.082], [7.118, 3.021, 24.187], [9.85, 4.534, 20.885], [0.736, 2.765, 20.246], [0.723, 8.269, 24.606], [4.53, 8.273, 23.082], [5.645, 10.022, 22.796], [0.857, 7.111, 18.141], [7.305, 3.639, 16.894], [0.193, 2.488, 18.323], [0.723, 1.271, 24.609], [8.365, 6.524, 22.6], [9.043, 10.225, 18.258], [2.398, 8.472, 15.696], [8.072, 6.565, 20.521], [3.164, 4.774, 24.558], [10.408, 0.886, 17.06], [0.394, 6.517, 22.796], [6.915, 10.11, 16.11], [3.235, 4.543, 16.58], [1.62, 8.765, 19.883], [10.13, 8.537, 18.966], [8.632, 7.174, 18.674], [0.396, 3.021, 22.796], [3.114, 10.02, 22.598], [9.666, 1.711, 20.9], [9.78, 4.769, 23.083], [10.334, 0.52, 15.095], [2.042, 4.033, 19.153], [2.401, 8.373, 17.762], [4.894, 8.598, 13.785], [8.415, 1.274, 24.558], [1.867, 10.019, 24.183], [1.537, 3.664, 17.145], [3.469, 9.965, 18.41], [1.934, 0.29, 12.858], [9.781, 1.272, 23.082], [5.972, 1.271, 24.612], [7.116, 6.522, 24.185], [8.103, 3.113, 20.477], [3.165, 8.271, 24.557], [6.167, 9.889, 20.606], [3.164, 1.273, 24.551], [9.767, 7.911, 20.89], [8.412, 4.772, 24.555], [4.53, 4.772, 23.083], [2.047, 1.383, 20.395], [8.416, 8.272, 24.558], [8.364, 10.023, 22.601], [9.763, 5.661, 14.964], [5.644, 3.022, 22.798], [3.115, 6.522, 22.6], [5.973, 8.274, 24.609], [4.922, 6.386, 15.351], [0.392, 10.02, 22.796], [6.988, 8.104, 20.825], [4.532, 1.271, 23.08], [7.118, 10.021, 24.187], [5.644, 6.523, 22.795], [1.279, 1.888, 14.109], [10.346, 7.519, 15.397], [4.597, 3.0, 19.419], [6.844, 7.627, 16.987], [7.473, 3.826, 12.045], [1.263, 8.293, 13.234], [5.911, 2.149, 17.317], [4.328, 0.176, 15.93], [3.889, 6.907, 17.681], [8.365, 10.233, 14.607], [1.643, 6.248, 20.452], [8.134, 5.233, 15.889], [2.867, 3.8, 13.638], [8.496, 1.871, 16.61], [4.465, 8.724, 20.932], [4.348, 10.27, 11.944], [6.185, 9.673, 18.657]]}, "structure_after_r2SCAN": {"cell_angstrom": [10.5, 10.5, 30.0], "elements": "Si O Si O Si O Si Si O O O Si O Si O O O Si O O O O Si O Si O O O O Si O O O O O O Si Si Si Si Si O O O O O Si O O O O O O O O O Si O O O Si Si O O O Si O Si O O Si Si O O Hf Hf O O Hf O Hf O O O O Hf Hf O Hf O Hf O O Hf O O O O O Hf O Hf O O O O Hf O O O O Hf O O Hf O O Hf Hf O O Hf O Hf Hf O Hf O O O Hf O O O Hf O O O O O O Hf Hf O Yb O Ba Ba Ba O O Ba O Yb Ba O O O O Ba O", "tags": "01010000111111011111110110011001001011101000011110000010000101001101001012122112212112211222111221112121111122121111221112221212122122122212122211111111111111111", "positions_angstrom": [[3.743, 9.258, 7.485], [4.045, 6.141, 12.849], [0.996, 9.025, 6.644], [1.683, 5.285, 12.074], [5.669, 6.847, 7.651], [3.729, 0.395, 7.699], [1.188, 6.043, 6.324], [9.689, 3.949, 6.093], [4.34, 2.572, 11.447], [1.923, 5.984, 14.474], [6.078, 4.725, 17.127], [8.64, 0.373, 9.218], [1.744, 6.858, 10.027], [1.827, 5.282, 10.48], [6.398, 7.084, 9.076], [6.635, 6.392, 13.028], [1.244, 9.511, 17.55], [8.104, 7.091, 12.791], [0.4, 4.585, 10.046], [10.523, 2.163, 12.579], [8.472, 3.442, 18.389], [0.692, 3.777, 15.407], [3.985, 4.706, 6.446], [9.188, 5.86, 13.016], [2.757, 5.291, 13.262], [5.349, 4.508, 5.52], [6.988, 3.467, 7.354], [8.923, 0.954, 10.672], [10.034, 10.002, 12.449], [10.188, 5.199, 8.759], [9.614, 4.097, 7.72], [5.81, 3.448, 13.594], [8.946, 6.193, 9.043], [3.477, 3.138, 6.684], [8.363, 9.167, 9.157], [4.702, 2.614, 8.766], [5.226, 6.907, 13.703], [9.455, 1.038, 12.2], [4.547, 3.585, 10.112], [4.295, 1.884, 7.381], [4.712, 5.44, 16.594], [2.595, 9.152, 6.336], [4.532, 5.652, 7.696], [8.241, 4.316, 5.388], [0.747, 9.041, 8.254], [5.841, 4.435, 10.326], [1.462, 7.574, 14.751], [8.087, 7.49, 11.176], [8.124, 1.135, 13.113], [8.18, 1.117, 6.349], [0.695, 7.567, 5.977], [9.844, 1.242, 8.359], [0.072, 10.287, 6.156], [0.232, 5.026, 5.507], [1.439, 9.256, 10.78], [2.716, 5.594, 5.921], [6.854, 4.629, 6.202], [5.634, 1.477, 6.569], [7.288, 1.22, 8.76], [2.196, 1.646, 16.244], [9.772, 1.103, 6.707], [4.451, 2.829, 13.121], [5.046, 8.304, 7.149], [3.22, 8.6, 8.878], [3.106, 4.434, 9.985], [7.967, 7.5, 9.568], [6.85, 6.189, 6.712], [1.709, 8.375, 9.468], [0.929, 5.877, 7.935], [10.278, 2.436, 5.909], [1.068, 9.495, 12.365], [7.044, 1.832, 7.264], [7.524, 1.102, 19.753], [3.605, 2.676, 22.407], [7.583, 0.363, 17.725], [2.356, 6.168, 23.993], [6.459, 4.423, 24.417], [8.292, 8.28, 13.817], [3.48, 9.803, 20.227], [1.21, 4.419, 24.42], [2.357, 2.671, 23.993], [4.015, 1.418, 13.756], [8.854, 2.67, 22.407], [5.132, 0.569, 20.778], [7.459, 4.458, 20.583], [10.268, 7.918, 22.889], [7.606, 2.671, 23.994], [10.319, 4.18, 20.697], [1.204, 2.443, 20.113], [1.212, 7.919, 24.414], [5.019, 7.923, 22.889], [6.134, 9.672, 22.604], [1.241, 6.856, 17.978], [7.615, 3.329, 16.729], [0.548, 2.244, 18.201], [1.212, 0.921, 24.416], [8.853, 6.174, 22.407], [9.386, 9.887, 17.985], [2.598, 8.292, 15.609], [8.517, 6.239, 20.356], [3.653, 4.424, 24.365], [10.775, 0.619, 16.982], [0.882, 6.167, 22.604], [7.13, 9.891, 15.982], [3.546, 4.34, 16.409], [2.091, 8.451, 19.73], [10.523, 8.235, 18.805], [9.022, 6.892, 18.517], [0.884, 2.671, 22.603], [3.603, 9.67, 22.406], [10.142, 1.367, 20.716], [10.269, 4.419, 22.89], [10.714, 0.308, 15.02], [2.489, 3.7, 19.002], [2.795, 8.13, 17.654], [5.052, 8.492, 13.622], [8.904, 0.924, 24.365], [2.355, 9.669, 23.99], [1.896, 3.411, 17.017], [3.923, 9.682, 18.259], [2.108, 0.101, 12.817], [10.269, 0.921, 22.889], [6.461, 0.921, 24.419], [7.605, 6.172, 23.992], [8.578, 2.793, 20.288], [3.654, 7.921, 24.364], [6.638, 9.527, 20.46], [3.653, 0.923, 24.358], [10.232, 7.561, 20.704], [8.9, 4.422, 24.362], [5.019, 4.422, 22.89], [2.518, 1.062, 20.222], [8.904, 7.922, 24.365], [8.853, 9.672, 22.408], [10.104, 5.349, 14.76], [6.133, 2.671, 22.605], [3.604, 6.171, 22.407], [6.462, 7.924, 24.416], [5.148, 6.266, 15.214], [0.88, 9.67, 22.603], [7.455, 7.763, 20.731], [5.021, 0.921, 22.888], [7.607, 9.671, 23.994], [6.132, 6.173, 22.602], [1.586, 1.768, 14.069], [10.503, 7.205, 15.392], [5.019, 2.683, 19.35], [7.332, 7.369, 16.72], [7.583, 3.83, 11.947], [1.26, 8.154, 13.24], [6.245, 1.867, 17.218], [4.606, 0.001, 15.794], [4.222, 6.639, 17.587], [8.651, 10.23, 14.592], [2.108, 5.948, 20.269], [8.501, 4.828, 15.638], [3.075, 3.72, 13.531], [8.81, 1.536, 16.43], [4.937, 8.389, 20.744], [4.41, 10.179, 11.835], [6.659, 9.305, 18.533]]}, "run_times": ["melt and quench of 2 cells with the learned potential PET-MAD, 64 runs (161 atoms): 2,278 to 5,481 s each on 4 vCPUs (AMD EPYC, Intel Xeon).", "r²SCAN relaxation in VASP, 127 runs (161 atoms): 1,347 to 9,140 s each on 16 vCPUs (AMD EPYC, Intel Xeon).", "HSE06 single point in VASP, 4 runs (161 atoms): 1,898 to 2,344 s each on 16 vCPUs (AMD EPYC)."]}